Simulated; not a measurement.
{"formula": "NbCoRh", "space_group": "Cmcm", "property": "plasma frequency and Fermi velocity", "method": {"name": "r²SCAN", "program": "The DFT code and BoltzTraP2 26.3.1", "known_error": "In our tests on 28 metals, its plasma frequencies missed the measured ones by 13% in the median and were mostly too high, most of all in the magnets Fe and FeSn, at 1.7 and 2.6 times the measured."}, "notes": ["BoltzTraP2 interpolated the bands from 2426 irreducible k-points. The sums over the Fermi surface are at 300 K, without spin–orbit coupling, averaged over magnetic domains. The plasma frequency is Drude's, unscreened. All electrons are taken to have one mean free path λ, which isn't calculated. Correlations that make electrons heavier are left out.", "These are the figures of the magnetic order that is given, and can change much with that order.", "The remaining notes are on the crystal's structure and ground state.", "r²SCAN puts the magnetic metals Cr, Fe and Co too low in energy beside many of their compounds, so one that has been made can seem unstable, most of all where that element is among its competing phases.", "r²SCAN can give a metal moments that are too large, or that the real one lacks, and can choose the wrong order."], "caution": "The crystal's structure or ground state is in some doubt; see the notes after the results.", "structure": {"cell": {"a": 3.741, "b": 11.636, "c": 3.835}, "sites": [["Nb", "4c", 0, 0.103, 0.25], ["Co", "4c", 0, 0.7508, 0.25], ["Rh", "4c", 0, 0.4127, 0.25]], "relaxed_in": "r²SCAN", "starting_structure": "a calculated one from the Alexandria database"}, "values": {"plasma_frequency_eV": 2.86, "rms_fermi_velocity_1e5_m_per_s": 2.37, "resistivity_times_mean_free_path_1e-16_ohm_m2": 15.8, "lowest_plasma_frequency_eV": 2.56, "highest_plasma_frequency_eV": 3.17, "resistivity_times_mean_free_path_along_best_axis_1e-16_ohm_m2": 12.9, "resistivity_times_mean_free_path_along_worst_axis_1e-16_ohm_m2": 19.4}, "ground_state": {"method": "r²SCAN", "program": "dft", "energy_above_hull_meV_per_atom": 75, "magnetic_order": "antiferromagnetic"}, "notes_on_the_results": {"notes": ["The plasma frequency is 3.17 eV along c, 2.81 along b and 2.56 along a, with a root mean square of 2.86. On their own k-mesh, these sums have 0.77 states per eV and atom at the Fermi level.", "The resistivity times λ is 12.9 × 10⁻¹⁶ Ω m² along c, 16.6 along b and 19.4 along a, with a harmonic mean of 15.8.", "The remaining notes are on the crystal's structure and ground state.", "In its magnetic order, a distortion shifts atoms by up to 0.02 Å, which is averaged out in the structure that is given."]}, "run_times": {"this_property": ["r²SCAN single point with band energies, 14 runs (12 atoms, 640 k-points, spin-polarised): from 31 s (bands at 140 k-points) to 61 s (bands at 404 k-points) on 16 vCPUs, summing to 12 min.", "BoltzTraP2, band interpolation and Boltzmann transport, 4 runs (12 atoms, 18 bands): from 6 s (140 irreducible k-points) to 36 s (2,426 irreducible k-points) on 4 vCPUs (AMD EPYC), summing to 60 s.", "Together these used 3.1 vCPU-hours."]}}